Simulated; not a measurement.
{"formula": "NH4N5", "space_group": "Pcca", "property": "band gap", "method": {"name": "HSE06, without phonons or spin–orbit coupling, but for the values that name the coupling", "program": "dft", "known_error": "In our tests on crystals of molecules or rare-gas atoms, HSE06's gap was 2 to 4.6 eV narrower than our G₀W₀'s and 3.8 narrower than one measured band gap, though 0.3 above one edge of absorption."}, "notes": ["Coordinates of k are in the reciprocal axes of the conventional cell."], "values": {"band_gap_eV": 7.18, "gap_type": "indirect", "valence_top_at": "zone-boundary point k = (0.5, 0.5, 0)", "conduction_bottom_at": "Γ", "least_direct_gap_eV": 7.25, "least_direct_gap_at": "Γ", "band_gap_with_spin_orbit_eV": 7.18}, "structure": {"cell": {"a": 9.768, "b": 3.587, "c": 10.274}, "sites": [["N", "4c", 0, 0.4468, 0.25], ["N", "4d", 0.25, 0, 0.1275], ["N", "8f", 0.152, 0.1281, 0.5521], ["N", "8f", 0.1892, 0.0786, 0.43], ["H", "8f", 0.0449, 0.3918, 0.6785], ["H", "8f", 0.0742, 0.2857, 0.2951]], "relaxed_in": "r²SCAN+rVV10", "starting_structure": "a measured one from the Crystallography Open Database"}, "ground_state": {"method": "r²SCAN+rVV10", "program": "dft", "energy_above_hull_meV_per_atom": 213, "band_gap_eV": 5.71, "magnetic_order": "none"}, "notes_on_the_results": {"notes": ["Spin–orbit coupling doesn't change the gap in r²SCAN on this structure, and so is taken not to change HSE06's.", "The remaining notes are on the crystal's structure and ground state.", "Its volume ends 7% smaller and its cell's b ends 9% shorter than in the measured structure from which it began. The calculation leaves out thermal and zero-point expansion."]}, "run_times": {"this_property": ["HSE06 single point with band energies (40 atoms, 24 k-points, bands at 6 k-points): 19 s on 16 vCPUs (AMD EPYC).", "r²SCAN single point (40 atoms, 32 k-points): 13 s on 4 vCPUs (Intel Xeon).", "r²SCAN single point (40 atoms, 108 k-points): 6 s on 16 vCPUs (AMD EPYC).", "r²SCAN single point with band energies, 2 runs (40 atoms, 32 k-points): 6 s (bands at 15 k-points) and 10 s (bands at 67 k-points) on 16 vCPUs (AMD EPYC).", "r²SCAN+SOC single point with band energies (40 atoms, 32 k-points, with a search for the band edges over many further k-points): 15 s on 16 vCPUs (AMD EPYC).", "Together these used 16 vCPU-minutes.", "Of these, the runs added for a study of the band edges with spin–orbit coupling (methods run: r²SCAN, r²SCAN+SOC) used 11 vCPU-minutes.", "A calculation may also rest on runs that weren't added for it."]}}